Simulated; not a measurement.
{"formula": "MgPd", "space_group": "Pm-3m", "property": "orbital make-up of the electronic states", "method": {"name": "r²SCAN, with Löwdin's projections of the states", "program": "our DFT code", "known_error": "In our tests on 61 crystals, our DFT code and VASP agreed within 0.05 eV on a centre and 1 point on a share nine times in ten, but another choice of orbitals often changes a share by 10 to 60% of itself, and typically moves a centre by 0.1 eV, or by 0.3 for an early metal's d and 0.7 for a metal's p."}, "notes": ["Our DFT code projects the states on free atoms' orbitals, made orthogonal by Löwdin's method, and our own script averages over energy, so counts and shares are approximate.", "A shell's centre is the mean energy of the middle 80% of its filled states, over all its element's atoms, and its marks are the means around their 10% and 90% points. Its count includes its share of the bonds, so a formally empty shell has one too.", "Energies are from the Fermi level, and states are counted down to −12 eV. A shell may have gaps between its marks, so its centre is a mean and needn't be a level. Weight in a distant band can pull a mark far out, and the centre too.", "Densities of states are of both spins, and are converged to about 5%, except beside narrow peaks and in dips. Those at the Fermi level are averaged over about 0.1 eV, so beside a steep edge they take in its tail."], "caution": "Some of these results are doubtful; see the notes after them.", "structure": {"cell": {"a": 3.155}, "sites": [["Mg", "1a", 0, 0, 0], ["Pd", "1b", 0.5, 0.5, 0.5]], "relaxed_in": "r²SCAN", "starting_structure": "a measured one from the Crystallography Open Database"}, "values": {"filled_shells": {"Pd 4d": {"electrons_per_atom": 9.7, "centre_eV": -3.26, "lower_mark_eV": -4.5, "upper_mark_eV": -2.2}}, "states_at_the_fermi_level_per_eV_per_atom": 0.4, "mean_states_per_eV_per_atom_in_ranges_from_the_fermi_level": {"−1.5 to 0 eV": 0.24, "−0.3 to 0 eV": 0.44, "0 to 0.3 eV": 0.37, "0 to 1.5 eV": 0.32}, "shares_at_the_fermi_level_percent": {"Pd 4d": 28, "the rest": 72}, "states_at_the_fermi_level_per_eV_per_atom_of_its_element": {"Pd 4d": 0.22}}, "ground_state": {"method": "r²SCAN", "program": "our DFT code", "energy_above_hull_meV_per_atom": 0, "magnetic_order": "none"}, "notes_on_the_results": {"notes": ["Within 1.5 eV of the Fermi level the density of states, per eV and atom and averaged over about 0.1 eV, is highest (0.44) at −0.15 eV. Within 1.5 eV of the Fermi level it is lowest (0.16) at −0.50 eV.", "The rest of the states lies in shells that aren't named, such as most elements' outer s, or in no orbital, as between the atoms. At the Fermi level it is so large that the named shells are a poor description. Most metals' empty p shells aren't projected on, so their neighbours' counts and shares take in part of that weight."]}, "run_times": {"this_property": ["Our DFT code, r²SCAN single point with density of states (2 atoms, 11×11×11 k-mesh, 21×21×21 k-mesh for the density of states): 7 s on 4 vCPUs (Intel Xeon)."]}}